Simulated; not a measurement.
{"formula": "Ba2InAlTe5", "space_group": "Cmc2_1", "property": "band gap", "method": {"name": "HSE06, without phonons or spin–orbit coupling, but for the values that name the coupling", "program": "dft", "known_error": "In our tests on 150 semiconductors to which it gave 1 to 4 eV, HSE06 missed the measured gap by 0.3 eV on average, and was up to about 1 eV too narrow in ionic ones."}, "notes": ["The change that spin–orbit coupling makes to the gap is from HSE06 made self-consistent with it.", "In our tests on 16 gaps under 4 eV, HSE06 with the coupling was 0.2 eV narrower than measured on average, and it can be 1 eV narrower in an ionic crystal."], "structure": {"cell": {"a": 4.383, "b": 21.186, "c": 13.645}, "sites": [["Ba", "4a", 0, 0.1143, 0], ["Ba", "4a", 0, 0.1195, 0.3861], ["In", "4a", 0, 0.2279, 0.6598], ["Al", "4a", 0, 0.4344, 0.2364], ["Te", "4a", 0, 0.043, 0.6301], ["Te", "4a", 0, 0.2813, 0.0152], ["Te", "4a", 0, 0.3153, 0.301], ["Te", "4a", 0, 0.3581, 0.692], ["Te", "4a", 0, 0.4946, 0.4012]], "relaxed_in": "r²SCAN+rVV10", "starting_structure": "a calculated one from the Alexandria database"}, "values": {"band_gap_eV": 1.36, "gap_type": "direct", "valence_top_at": "Γ", "conduction_bottom_at": "Γ", "least_direct_gap_eV": 1.36, "band_gap_with_spin_orbit_eV": 1.11, "least_direct_gap_with_spin_orbit_eV": 1.11}, "ground_state": {"method": "r²SCAN+rVV10", "program": "dft", "energy_above_hull_meV_per_atom": 40, "band_gap_eV": 1.04, "band_gap_with_spin_orbit_eV": 0.8, "magnetic_order": "none"}, "run_times": {"this_property": ["HSE06 single point with band energies (18 atoms, 24 k-points, bands at 5 k-points): 47 s on 32 vCPUs (AMD EPYC).", "HSE06 single point with band energies (18 atoms, 10 k-points, bands at 1 k-point): 26 s on 16 vCPUs (AMD EPYC).", "HSE06+SOC single point with band energies (18 atoms, 10 k-points, bands at 1 k-point): 2.0 min on 32 vCPUs (AMD EPYC).", "Together these used 96 vCPU-minutes."]}}